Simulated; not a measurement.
{"formula": "AcMnIO6", "space_group": "P312", "property": "Bader charges", "method": {"name": "r²SCAN, with Bader's analysis of the density", "program": "our DFT code", "known_error": "In our tests on over 100 crystals, our DFT code's and VASP's mean charges of an element differed by 0.01 e in the median, and by about 0.3 e at most, in perchlorates, where our DFT code's match a calculation with all the electrons."}, "notes": ["A Bader charge is not an oxidation state: in a salt it's usually smaller, and in an alloy it also counts how the atoms share the space.", "Our own script averages the atoms' charges, and gives any maximum of the density on a bond between two like atoms of a non-metal or metalloid to those atoms.", "The values leave out spin–orbit coupling.", "The remaining notes are on the crystal's structure and ground state.", "r²SCAN can choose the wrong magnetic order, or give one to a crystal that really has none."], "caution": "The crystal's structure or ground state is in some doubt; see the notes after the results.", "values": {"mean_charges_e": {"Mn": 1.54, "Ac": 2.43, "I": 3.64, "O": -1.27}, "mean_basin_volumes_Å3": {"Mn": 10.1, "Ac": 23.0, "I": 8.4, "O": 15.2}}, "structure": {"cell": {"a": 5.399, "c": 5.245}, "sites": [["Mn", "1a", 0, 0, 0], ["Ac", "1d", "1/3", "2/3", 0.5], ["I", "1e", "2/3", "1/3", 0], ["O", "6l", 0.3712, 0.0561, 0.7945]], "relaxed_in": "r²SCAN", "starting_structure": "a calculated one from the Alexandria database"}, "ground_state": {"method": "r²SCAN", "program": "our DFT code", "energy_above_hull_meV_per_atom": 153, "magnetic_order": "antiferromagnetic"}, "notes_on_the_results": {"notes": ["The remaining notes are on the crystal's structure and ground state.", "Without a U, the gap in r²SCAN of a compound with moments on an open d shell can be several times too narrow."]}, "run_times": {"this_property": ["Our DFT code, r²SCAN single point with Bader charges (18 atoms, 192 k-points, spin-polarised): 79 s on 16 vCPUs (Intel Xeon)."]}}